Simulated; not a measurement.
{"title": "On bare rutile GeO₂(110), one Ge atom takes 1 HCOO", "sort": "removal by an acid", "process": "A model of a step in thermal atomic layer etching. Materials and reagents are varied systematically, so this pair needn't be a known or workable etch.", "surface": "bare rutile GeO₂(110). The reacting atom is one of the top Ge atoms, chosen for its low coordination. It starts with 5 O as neighbours.", "notation": "Each energy is that of its equation's right side less the left, so it's negative where energy is released. What isn't in square brackets is a gas.", "series": [{"series": "On oxides, a metal atom takes 1 HCOO", "what_changes": "the surface", "here": "bare rutile GeO₂(110)"}, {"series": "On the (110) face of a rutile dioxide, a metal atom takes 1 HCOO", "what_changes": "the compound", "here": "GeO₂"}, {"series": "On bare rutile GeO₂(110), one Ge atom takes 1 of an anionic ligand", "what_changes": "the ligand", "here": "HCOO"}, {"series": "On bare rutile GeO₂(110), one Ge atom takes one HCOO after another", "what_changes": "their number", "here": 1}], "method": {"slab": "The slab was cut from the bulk crystal, with 4 trilayers, of which the lowest 2 are held. Its back is bare and relaxed. For this record DFT relaxed all but the 96 held atoms of the slab's 192 (Ge₆₄O₁₂₈), in a periodic cell of 13.05 by 12.44 Å at 118° (1.43 nm²) that is 32.5 Å high.", "dft": "Plane-wave PAW DFT in our DFT code, with a cutoff of 570 eV (around which the plane waves fade out), the Γ point alone, Gaussian smearing of 0.02 eV and a dipole correction. Each gas is one molecule in a box, at the same cutoff. Structures were converged on r²SCAN+rVV10's own forces, to 0.03 eV/Å unless a doubt says otherwise, by our optimiser, in which a learned potential only chooses the next point. Each energy is then a single point with a search for lower electronic states, magnetic ones included. The values in HSE06-D3(BJ), rev-vdW-DF2, RPBE and ωB97M-V are such single points on r²SCAN+rVV10's structures, and not those methods' own minima or saddles. RPBE has no dispersion term, so can put a state that dispersion binds, as it does a large adsorbed molecule, far too high.", "search": "Each changed surface was searched with the potential PET-MAD-S 1.6, learned from r²SCAN without spin, with D3(BJ) added, in 432 relaxations from random starts, short hot dynamics, ligands placed anew, hops of anions and hops of protons. Only forms in which every ligand is whole and bonded to the reacting atom, and no other metal atom has moved by over 1.6 Å, were counted. Those counts include a deeper search, from new starts and with more moves of anions, for the surface with 1 HCOO on its Ge atom and 1 H on its O atoms. Molecules' shapes and spins were searched with the learned potential OrbMol-v2. DFT relaxed the lowest one or few of each, and its own lowest is given. A lower form may exist."}, "known_errors": ["This sort missed our check against whether acetylacetone etches oxide powders continuously, a little or not at all, which tests only an order. Over 9 cases, the energy of an atom's whole removal from one flat face in r²SCAN+rVV10 put 7 of 20 like pairs (35%) in the measured order, where the mark was 75% and chance gives 50%. So these energies alone don't tell which oxides an acid etches. No other acid was tested. Split afterwards, 4 of 6 pairs of one valence were right, but only 3 of the other 14. The likely reason is that these energies lack the entropy of the gas that is used up, and so favour a metal that takes more ligands.", "A search with twice the effort and another seed led DFT to a form of one of the changed surfaces over 0.1 eV lower in 11 of 46 repeated cases (by up to 1.33 eV). Those repeats were made without any deeper search. On halides, slabs with 1.5 to 2.1 times the atoms changed 12 cases' energies by 0.076 eV on average (2.1% of their mean size), and by at most 0.22. VASP, on the same structures and where it found the same total moments, changed 26 cases' energies by 0.035 eV on average (1.3% of their mean size), and by at most 0.18. A finer k-mesh changed 24 cases' energies by 0.007 eV on average (0.2% of their mean size), and by at most 0.08.", "With two or more ligands on the atom, one search alone can miss a far lower form. ", "Molecules and crystals passed our check of the changes between like cases, against measured or tabulated enthalpies, which include the vibrations that these energies lack. r²SCAN+rVV10's mean errors, with their shares of the enthalpies' mean size, were 0.17 eV (5%) for 19 sublimations of halides, 0.10 eV (9%) for 13 gaseous dimers and adducts, 0.31 eV (33%) for 9 gas reactions that each exchange two to four F for Cl (half of it from InF₃ alone) and 0.33 eV (35%) for 4 reactions that form gaseous acetylacetonates. In the first two groups its values mostly lie above the enthalpies. On r²SCAN+rVV10's structures the four shares were 4, 8, 50 and 52% in HSE06-D3(BJ); 11, 10, 39 and 46% in rev-vdW-DF2; 43, 42, 41 and 53% in RPBE; 4, 5, 35 and 24% in ωB97M-V.", "Energies are electronic ones, extrapolated to no smearing, with no zero-point, thermal or entropy terms and no spin–orbit coupling. They hold for this slab and coverage, and the slab's size wasn't varied for this case.", "These are differences between minima. No barrier was calculated, nor any decomposition of the ligands, and each gas is the one written molecule, though some would condense or form larger ones."], "doubts": ["Binding on this face changes with the number of layers. On the bare slab, split water is bound about 0.1 eV (7%) more weakly than with five or six."], "values": [{"quantity": "energy to take up the last ligand from its acid", "definition": "[the starting surface] + HCOOH → [the surface with 1 HCOO on its Ge atom and 1 H on its O atoms]", "eV": {"r²SCAN+rVV10": -2.57, "HSE06-D3(BJ)": -2.42, "rev-vdW-DF2": -2.1, "RPBE": -1.04, "ωB97M-V": -2.61}, "agreement": "The 4 methods with dispersion agree on the sign, and span 0.51 eV, or 20% of r²SCAN+rVV10's value. RPBE, without dispersion, has the same sign as r²SCAN+rVV10."}], "states": {"about": "All of these are r²SCAN+rVV10's, unless a key names another method. An atom's number is its place in the cell, and a bonded neighbour is any atom within about 1.3 times the sum of the covalent radii. A slab's gap and edges are those of the whole thin slab at its k-points, surface states and underside included, so they aren't the material's own. The dipole is the whole cell's, and is positive where its positive end is on top. Numbers differ from state to state. Positions are those of the reacting atom, its ligands and their bonded neighbours, or of the atoms around a vacancy, with the vacuum along +z.", "each": [{"state": "the starting surface", "formula": "Ge₆₄O₁₂₈", "bonded_neighbours_Å": {"Ge154": "O138 1.79, O175 1.87, O170 1.87, O178 1.87, O183 1.87"}, "bonds_that_tie_it_to_the_surface_Å": {"Ge154": [1.79, 1.87, 1.87, 1.87, 1.87]}, "bader_charges_e": {"Ge154": 2.53}, "gap_eV": {"r²SCAN+rVV10": 2.3, "HSE06-D3(BJ)": 3.5}, "band_edges_from_the_vacuum_eV": {"r²SCAN+rVV10": {"highest_filled": -8.28, "lowest_empty": -5.98}, "HSE06-D3(BJ)": {"highest_filled": -9.14, "lowest_empty": -5.64}}, "dipole_e_Å": 0.0, "positions_Å": "O138 6.08 6.84 14.67; Ge154 6.08 6.84 16.47; O170 6.79 8.54 16.76; O175 4.27 7.17 16.76; O178 7.89 6.50 16.76; O183 5.37 5.14 16.76"}, {"state": "the surface with 1 HCOO on its Ge atom and 1 H on its O atoms", "formula": "Ge₆₄CH₂O₁₃₀", "other_starts_relaxed_by_dft_lie_higher_by_eV": [0.04, 0.06], "bonded_neighbours_Å": {"Ge154": "O170 1.85, O175 1.88, O178 1.88, O138 1.89, O183 1.90, O195 1.99", "H197": "O186 0.97"}, "bonds_that_tie_it_to_the_surface_Å": {"Ge154": [1.85, 1.88, 1.88, 1.89, 1.9]}, "ligands'_bonds_to_metal_atoms_Å": ["HCOO: O193–Ge156 1.96, O195–Ge154 1.99"], "rise_from_its_starting_place_Å": 0.13, "bader_charges_e": {"Ge154": 2.59, "O193": -1.22, "O195": -1.24, "sum over the ligands": -0.63}, "gap_eV": {"r²SCAN+rVV10": 2.35, "HSE06-D3(BJ)": 3.54}, "band_edges_from_the_vacuum_eV": {"r²SCAN+rVV10": {"highest_filled": -7.58, "lowest_empty": -5.23}, "HSE06-D3(BJ)": {"highest_filled": -8.43, "lowest_empty": -4.89}}, "dipole_e_Å": 0.55, "positions_Å": "O138 6.06 6.82 14.71; Ge154 6.09 6.85 16.60; Ge156 8.60 8.20 16.61; O170 6.77 8.57 16.53; O175 4.25 7.14 16.75; O178 7.92 6.44 16.53; O183 5.37 5.10 16.74; O186 7.56 4.09 17.93; O193 8.35 8.09 18.55; C194 7.36 7.54 19.09; O195 6.38 6.92 18.56; H196 7.33 7.59 20.19; H197 7.22 4.68 18.61"}, {"state": "HCOOH", "formula": "CH₂O₂", "bonded_neighbours_Å": {"H1": "O2 0.97"}, "bader_charges_e": {"H1": 0.59, "O4": -1.21}}]}, "run_times": ["r²SCAN+rVV10 relaxation in our DFT code, with the learned potential PET-MAD choosing the steps, 4 runs (192 to 197 atoms): 60 to 139 s each on 16 vCPUs (AMD EPYC, Intel Xeon).", "r²SCAN+rVV10 single point in our DFT code, with a search for lower electronic states, 4 runs (192 to 197 atoms): 128 to 504 s each on 16 vCPUs (AMD EPYC, Intel Xeon).", "search for low forms with the learned potential PET-MAD and D3(BJ), 5 runs (192 to 197 atoms): 2,988 to 8,402 s each on 16 vCPUs (AMD EPYC, Intel Xeon).", "rev-vdW-DF2 single point in our DFT code, with a search for lower electronic states, 2 runs (192 to 197 atoms): 152 to 177 s each on 16 vCPUs (AMD EPYC 9755).", "RPBE single point in our DFT code, with a search for lower electronic states, 2 runs (192 to 197 atoms): 92 to 113 s each on 16 vCPUs (AMD EPYC, AMD EPYC 9755).", "HSE06-D3(BJ) single point in our DFT code, with a search for lower electronic states, 2 runs (192 to 197 atoms): 20 to 22 s each on one H100.", "ωB97M-V single point in our DFT code, with a search for lower electronic states, 2 runs (192 to 197 atoms): 46 to 62 s each on one H100.", "search for a molecule's low forms with the learned potential OrbMol-v2 (5 atoms): 11 s on 8 vCPUs (AMD EPYC).", "r²SCAN+rVV10 relaxation of a molecule in our DFT code, with the learned potential OrbMol-v2 choosing the steps (5 atoms): 16 s on 16 vCPUs (AMD EPYC).", "r²SCAN+rVV10 single point of a molecule in our DFT code, with a search for lower electronic states (5 atoms): 40 s on 8 vCPUs (AMD EPYC).", "rev-vdW-DF2 single point of a molecule in our DFT code, with a search for lower electronic states (5 atoms): 21 s on 8 vCPUs (AMD EPYC).", "RPBE single point of a molecule in our DFT code, with a search for lower electronic states (5 atoms): 13 s on 8 vCPUs (AMD EPYC).", "HSE06-D3(BJ) single point of a molecule in our DFT code, with a search for lower electronic states (5 atoms): 28 s on 8 vCPUs (AMD EPYC).", "ωB97M-V single point of a molecule in our DFT code, with a search for lower electronic states (5 atoms): 72 s on 8 vCPUs (AMD EPYC)."]}